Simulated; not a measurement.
{"film": "amorphous In–Zn oxide (In:Zn = 1:2)", "defect": "one added H", "series": "Added H atoms in amorphous In–Zn oxide (In:Zn = 1:2), from site to site", "method": "Plane-wave PAW DFT in our DFT code, at the one k-point (¼, ¼, ¼) and at the film's own fixed lattice. r²SCAN found the structures, with the middle of a smooth cutoff at 330 eV in the searches and then at 540 eV. HSE06, DD-PBE0 and HISS are single points at those structures, at 510 eV. DD-PBE0 has 1/ε∞ = 0.249 of exact exchange, by the film's calculated ε∞, and HISS is a double range-separated hybrid. An even number of electrons was relaxed without spin, and then tested for a lower magnetic state in r²SCAN, but in the hybrids only at saddles with a narrow gap. \"HSE06, relaxed\" is no single point, but has each structure converged again in HSE06. At each charge DFT relaxed starting structures about the site, and for a full shell that stayed there a learned potential proposed more. The lowest form at the site was taken, which needn't be the lowest in the cell. Where hops were searched, it then settled, step by step, into any lower minimum that it reaches with its electrons kept, either over less than 0.2 eV or, if that minimum is no hop away, by a way no higher than its lowest hop. Values are for the settled form unless they say otherwise. H was searched throughout one sphere, of radius 3.5 Å about an O, so its forms lie at different places. At +1 it's a hydroxyl. At −1 it was searched as H⁻ on metal, and separately as a hydroxyl beside two electrons that metals trap within 4.2 Å of the H, and a level takes the lower of those in each method unless it says otherwise. That second search mostly began by drawing two metals together as the O between them made way. It had no learned potential, hops or settling, so how fast its form arises is unknown, and charge 0 wasn't started from it. A hop moves an O or H by over 1.5 Å to another site, or changes what an H is bonded to. It keeps any trapped electrons at every minimum and saddle on its way, and in r²SCAN has a barrier back of at least 0.15 eV. Its barrier is r²SCAN's highest saddle over the start, with no zero-point energy or correction for images. Where it has several, those within 0.1 eV of that one were tested too, and some lower ones, as where its prefactor is large. Its rate adds the waiting time over any of them that lengthens the wait by a quarter or more in some method. An untested one may still be the slowest. A rate is along that one way, and counts no time in any minimum but the start. A hop's end may fall further. A single hop may be undone, so these aren't the activation energies of diffusion. Climbing-image nudged elastic bands (NEBs) ran towards the likeliest neighbouring minima. A saddle was sought at each hump, and any that converged was relaxed down both sides, until saddles, or NEBs with no hump, joined the two ends, or a few rounds had run. The lowest hops found are given, with each sort of end in turn. Rates are from harmonic transition-state theory with quantum modes and no thermal expansion, times Skodje and Truhlar's tunnelling factor for a parabolic barrier. A prefactor is one saddle's rate divided by exp(−barrier/kT), so it includes the zero-point energy, which the barrier leaves out. Every method's rate has r²SCAN's prefactor, in which any other mode within 15 cm⁻¹ of zero counts as 15. The modes are the whole cell's, at the lower cutoff. Structures and charges are r²SCAN's. In, Ga and Zn count as bonded to O within 2.65, 2.35 and 2.5 Å, and to H within 2.45, 2.2 and 2.25. A bond to O is broken or made if it passes that by 0.15 Å on both sides. Coordinates are in Å from the O, the vacant site, the H or the middle of two H.", "film's_making": "The film is modelled by 7 cubic, periodic and stoichiometric cells of 156 atoms, with no surface and no hydrogen of their own. A learned potential cooled each from a melt, at 10 K/ps from 1,900 to 700 K, at no pressure. 1 more of this film's cells was dropped for beginning to crystallise. r²SCAN relaxed the cells to zero pressure, though a cube keeps a shear stress of about 1 GPa, and aged them: it put a vacancy (neutral, and +2) or a proton at each O, or a hydride beside each metal atom, relaxed, undid that and relaxed again, and kept any form that was over 0.04 eV lower with no O–O or metal–metal bond. A wider search can still find lower ones. A sputtered or ALD film isn't made so, and its structure may differ.", "known_errors": "At 34 sites r²SCAN's search was repeated with twice the effort and another seed. Of their 50 lowest barriers, 37 stayed within 0.05 eV. The rest moved by a median of 24%, and three several-fold, mostly as the defect began in another form. At the full cutoff and with opposite finite differences, 12 hops' r²SCAN prefactors moved by 0.08 of a decade (root mean square; 20%), but the harmonic approximation itself wasn't tested. Converged again in cells eight times as large, in r²SCAN at the lower cutoff, 61 barriers moved by 0.10 eV (root mean square; 12% of their mean), and most where the defect rearranges the film widely. Nine more had saddles whose filled level lay over r²SCAN's conduction edge or within 0.3 eV of it, and at least four of those ionised. Even with their electrons kept at the defect, the nine fell by 25% on average (17% in HSE06 at those structures), and two by over 75%. At the same structures, 31 r²SCAN barriers differed in VASP by 0.05 eV (root mean square; 6%). Against the RPA at the same structures, 36 barriers of defects with H were on average 12% lower in r²SCAN, and 7 to 8% in HSE06 and DD-PBE0, while HISS's scattered by 12%. For 24 of bare vacancies, the root mean square difference was 5% in HSE06 and DD-PBE0, 10% in r²SCAN and 14% in HISS. ", "lab_check": "We found no measurement of single hops in a film, or of H⁻'s, so only H⁺'s long-range diffusion was tested. For H⁺ in crystalline In₂O₃, HSE06's diffusivity at 450 °C was 6 times the measured one, within our bar of 30 times, but its activation energy was 44% (0.21 eV) too high, which misses our bar of 25%. In amorphous InGaZnO₄, HSE06's diffusivity (a geometric mean of eight cells) was off from four measured ones by a factor of 12 (from the logarithms' root mean square), within the bar of 30, being about 12 times too low at 100 °C and 19 times too high at 400. Its activation energy was 54% (0.44 eV) over the slope through those four, which misses the bar of 25%, and the other methods' were 46 to 68% over. The search was widened after the first comparison, in which HSE06 had a factor of 14 and 61%. The four are from one study, by way of a later paper's figure, of films rich in H whose ratio we took to be 1:1:1, and don't lie on one line: deuterium's slope up to 200 °C is 0.89 eV, and H's from 300 °C is 1.29. In crystalline ZnO, where we set no bar as measured slopes disagree, HSE06's diffusivity at 300 °C was about 85 times two measured ones, which traps may lower. Models of films' anneals and transistors' drift that were built on like calculations have missed their tests against measurements.", "cell": {"atoms": "In24 Zn48 O84", "side_Å": 12.46, "film's_density_g/cm³": 6.17}, "site": "cell 1, site 131, an O that was chosen at random, apart from its cell's others", "charges": [{"charge": "+1", "start": {"hydrogen_is": "a hydroxyl", "hydrogen": [{"nearest_O_Å": 0.979, "next_O_Å": 1.86, "between_those_O_Å": 2.82, "nearest_O's_metals": "Zn at 2.04 Å (4 O), In at 2.17 Å (6 O), In at 2.24 Å (5 O)", "Bader_charge_e": 0.59}]}, "search": "16 relaxations at neighbouring places, 23 NEBs and 27 saddles", "hops": [{"hop": "the proton moves to another O", "saddles_on_the_way": 1, "H_moves_Å": [1.99], "film's_change": {"furthest_move": "O by 0.35 Å"}, "saddle": {"its_unstable_mode_moves_most": "H", "hydrogen": [{"nearest_O_Å": 1.208, "next_O_Å": 1.26, "between_those_O_Å": 2.43, "nearest_O's_metals": "Zn at 2.06 Å (4 O), In at 2.12 Å (6 O), In at 2.24 Å (5 O)", "Bader_charge_e": 0.59}], "atoms_within_3.5_Å_of_the_moving_H_xyz": "H 0.00 0.00 0.00; O 1.04 -0.61 0.05; O -1.19 0.26 -0.32; In -0.34 -1.99 -0.77; Zn 1.67 1.14 -0.84; Zn -2.00 -0.54 1.54; O 1.48 2.13 0.90; O -0.97 -2.20 1.35; O 0.72 1.08 -2.47; Zn -1.89 2.14 0.30; In -1.32 0.52 -2.52; O -1.68 1.31 2.11; In 0.39 1.54 2.59; O 0.80 -0.46 3.08; O -0.53 -1.47 -2.83; In 3.13 -1.41 -0.09", "imaginary_wavenumber_cm⁻¹": 1091}, "end": {"hydrogen_is": "a hydroxyl", "hydrogen": [{"nearest_O_Å": 0.975, "next_O_Å": 2.05, "between_those_O_Å": 2.84, "nearest_O's_metals": "Zn at 2.20 Å (4 O), In at 2.25 Å (6 O), Zn at 2.31 Å (4 O), In at 2.46 Å (6 O)", "Bader_charge_e": 0.56}]}, "end_over_the_start_eV": {"r²SCAN": 0.54, "HSE06": 0.52, "DD-PBE0": 0.52, "HISS": 0.44, "HSE06, relaxed": 0.52}, "barrier_eV": {"r²SCAN": 0.89, "HSE06": 0.89, "DD-PBE0": 0.89, "HISS": 0.89, "HSE06, relaxed": 0.88}, "barrier's_range_across_methods": {"eV": 0.01, "percent_of_their_mean": 1}, "zero-point_change_eV": -0.11, "rates": {"100 °C": {"prefactor_THz": 680.0, "log10_of_the_rate_per_second": {"r²SCAN": 2.8, "HSE06": 2.9, "DD-PBE0": 2.8, "HISS": 2.8, "HSE06, relaxed": 2.9}, "range_in_decades": 0.1, "H's_rate_over_D's": 5.7}, "250 °C": {"prefactor_THz": 180.0, "log10_of_the_rate_per_second": {"r²SCAN": 5.7, "HSE06": 5.7, "DD-PBE0": 5.7, "HISS": 5.7, "HSE06, relaxed": 5.8}, "range_in_decades": 0.1, "H's_rate_over_D's": 3.2}, "400 °C": {"prefactor_THz": 97.0, "log10_of_the_rate_per_second": {"r²SCAN": 7.3, "HSE06": 7.4, "DD-PBE0": 7.3, "HISS": 7.3, "HSE06, relaxed": 7.4}, "range_in_decades": 0.1, "H's_rate_over_D's": 2.5}}}, {"hop": "the proton moves to another O", "saddles_on_the_way": 2, "H_moves_Å": [3.84], "film's_change": {"furthest_move": "Zn by 0.52 Å", "move_over_0.5_Å": "1 Zn", "bonds_broken": "1 Zn–O", "bonds_made": "1 In–O"}, "saddle": {"its_unstable_mode_moves_most": "H", "hydrogen": [{"nearest_O_Å": 1.168, "next_O_Å": 1.31, "between_those_O_Å": 2.42, "nearest_O's_metals": "Zn at 2.02 Å (4 O), Zn at 2.07 Å (4 O), In at 2.13 Å (6 O), Zn at 2.40 Å (5 O)", "Bader_charge_e": 0.59}], "atoms_within_3.5_Å_of_the_moving_H_xyz": "H 0.00 0.00 0.00; O 0.94 -0.33 -0.60; O -0.64 0.40 1.07; In 1.47 -0.14 1.45; Zn -0.94 -1.10 -1.88; O -1.31 -2.04 -0.17; Zn -0.46 2.30 0.72; In -2.50 -0.42 0.64; Zn 1.39 1.08 -1.97; O 1.55 2.00 0.99; O 0.02 0.11 -3.01; O 0.42 -1.80 2.42; O -2.66 -0.06 -1.50; O -1.47 2.53 -0.89; Zn 2.60 -1.36 -1.32", "imaginary_wavenumber_cm⁻¹": 899}, "end": {"hydrogen_is": "a hydroxyl", "hydrogen": [{"nearest_O_Å": 0.991, "next_O_Å": 1.7, "between_those_O_Å": 2.68, "nearest_O's_metals": "Zn at 2.04 Å (4 O), Zn at 2.08 Å (4 O), In at 2.10 Å (5 O)", "Bader_charge_e": 0.6}]}, "end_over_the_start_eV": {"r²SCAN": 0.09, "HSE06": 0.07, "DD-PBE0": 0.07, "HISS": 0.04, "HSE06, relaxed": 0.07}, "barrier_eV": {"r²SCAN": 0.92, "HSE06": 0.93, "DD-PBE0": 0.93, "HISS": 0.97, "HSE06, relaxed": 0.93}, "barrier's_range_across_methods": {"eV": 0.04, "percent_of_their_mean": 5}, "zero-point_change_eV": -0.11, "rates": {"100 °C": {"prefactor_THz": 620.0, "log10_of_the_rate_per_second": {"r²SCAN": 2.3, "HSE06": 2.3, "DD-PBE0": 2.2, "HISS": 1.7, "HSE06, relaxed": 2.3}, "range_in_decades": 0.6, "H's_rate_over_D's": 4.6}, "250 °C": {"prefactor_THz": 190.0, "log10_of_the_rate_per_second": {"r²SCAN": 5.4, "HSE06": 5.4, "DD-PBE0": 5.3, "HISS": 5.0, "HSE06, relaxed": 5.3}, "range_in_decades": 0.4, "H's_rate_over_D's": 2.9}, "400 °C": {"prefactor_THz": 100.0, "log10_of_the_rate_per_second": {"r²SCAN": 7.1, "HSE06": 7.1, "DD-PBE0": 7.0, "HISS": 6.8, "HSE06, relaxed": 7.1}, "range_in_decades": 0.3, "H's_rate_over_D's": 2.3}}}, {"hop": "the proton moves to another O", "saddles_on_the_way": 4, "H_moves_Å": [4.17], "film's_change": {"furthest_move": "Zn by 0.81 Å", "move_over_0.5_Å": "2 Zn and 1 O", "bonds_broken": "3 Zn–O", "bonds_made": "1 In–O and 2 Zn–O"}, "saddle": {"its_unstable_mode_moves_most": "H", "hydrogen": [{"nearest_O_Å": 0.98, "next_O_Å": 1.88, "between_those_O_Å": 2.67, "nearest_O's_metals": "Zn at 2.06 Å (4 O), Zn at 2.07 Å (4 O), In at 2.19 Å (5 O)", "Bader_charge_e": 0.56}], "atoms_within_3.5_Å_of_the_moving_H_xyz": "H 0.00 0.00 0.00; O 0.92 -0.16 0.29; O -1.18 1.46 0.01; Zn 1.01 1.69 -0.61; Zn -2.18 -0.20 -0.23; In 0.16 -0.80 2.24; Zn 1.51 -1.53 -1.15; O -1.85 -1.00 1.59; O 0.50 -1.09 -2.67; O -1.74 -2.22 -0.91; O 2.03 1.41 -2.26; O 1.19 -3.22 -0.21", "imaginary_wavenumber_cm⁻¹": 103}, "end": {"hydrogen_is": "a hydroxyl", "hydrogen": [{"nearest_O_Å": 0.986, "next_O_Å": 1.8, "between_those_O_Å": 2.75, "nearest_O's_metals": "Zn at 1.99 Å (4 O), Zn at 2.05 Å (4 O), Zn at 2.14 Å (4 O)", "Bader_charge_e": 0.59}]}, "end_over_the_start_eV": {"r²SCAN": 0.3, "HSE06": 0.25, "DD-PBE0": 0.25, "HISS": 0.09, "HSE06, relaxed": 0.25}, "barrier_eV": {"r²SCAN": 0.98, "HSE06": 0.99, "DD-PBE0": 0.99, "HISS": 0.92, "HSE06, relaxed": 0.98}, "barrier's_range_across_methods": {"eV": 0.07, "percent_of_their_mean": 7}, "zero-point_change_eV": 0.02, "other_saddles_that_slow_it": [{"over_r²SCAN's_highest_eV": {"r²SCAN": -0.01, "HSE06": 0.02, "DD-PBE0": 0.01, "HISS": 0.07}, "imaginary_wavenumber_cm⁻¹": 84, "zero-point_change_eV": 0.0, "prefactor_THz": {"100 °C": 7.3, "250 °C": 7.9, "400 °C": 8.3}}, {"over_r²SCAN's_highest_eV": {"r²SCAN": -0.04, "HSE06": -0.02, "DD-PBE0": -0.03, "HISS": -0.01}, "imaginary_wavenumber_cm⁻¹": 71, "zero-point_change_eV": 0.02, "prefactor_THz": {"100 °C": 2.0, "250 °C": 2.3, "400 °C": 2.5}}, {"over_r²SCAN's_highest_eV": {"r²SCAN": -0.09, "HSE06": -0.01, "DD-PBE0": -0.01, "HISS": 0.17}, "imaginary_wavenumber_cm⁻¹": 844, "zero-point_change_eV": -0.14, "prefactor_THz": {"100 °C": 1600.0, "250 °C": 560.0, "400 °C": 320.0}}], "rates": {"100 °C": {"prefactor_THz": 2.3, "log10_of_the_rate_per_second": {"r²SCAN": -1.1, "HSE06": -1.3, "DD-PBE0": -1.3, "HISS": -0.7, "HSE06, relaxed": -1.2}, "range_in_decades": 0.6, "H's_rate_over_D's": 1.1}, "250 °C": {"prefactor_THz": 2.5, "log10_of_the_rate_per_second": {"r²SCAN": 2.7, "HSE06": 2.6, "DD-PBE0": 2.6, "HISS": 3.0, "HSE06, relaxed": 2.6}, "range_in_decades": 0.4, "H's_rate_over_D's": 1.1}, "400 °C": {"prefactor_THz": 2.7, "log10_of_the_rate_per_second": {"r²SCAN": 4.8, "HSE06": 4.7, "DD-PBE0": 4.7, "HISS": 5.1, "HSE06, relaxed": 4.7}, "range_in_decades": 0.3, "H's_rate_over_D's": 1.0}}, "notes": ["Its rates, and H's over D's (in r²SCAN), count the other saddles given too, while the barrier and the prefactor beside them are those of r²SCAN's highest alone. A height over it is from single points at both saddles, as the search left them, with spin tested only at a narrow gap. Relaxed HSE06 takes HSE06's."]}]}, {"charge": "−1", "start": {"hydrogen_is": "H on metal", "hydrogen": [{"nearest_O_Å": 2.353, "its_metals": "Zn at 1.55 Å (3 O), In at 2.20 Å (5 O)", "Bader_charge_e": -0.43}]}, "search": "61 relaxations at neighbouring places, 21 NEBs and 30 saddles", "ionising": "It can give electrons to the conduction band, as it becomes a hydroxyl. In r²SCAN the lowest such way found has its top 0.97 eV over the start. That is only an upper bound, and has no rate, since the band lies well over its true edge at this k-point.", "hops": [{"hop": "H moves among the metals", "saddles_on_the_way": 2, "H_moves_Å": [2.71], "film's_change": {"furthest_move": "O by 1.47 Å", "move_over_0.5_Å": "5 O, 4 Zn and 1 In", "bonds_broken": "1 In–O and 7 Zn–O", "bonds_made": "2 In–O and 6 Zn–O"}, "saddle": {"its_unstable_mode_moves_most": "O", "hydrogen": [{"nearest_O_Å": 2.414, "its_metals": "Zn at 1.63 Å (3 O), Zn at 1.81 Å (3 O), Zn at 2.15 Å (4 O)", "Bader_charge_e": -0.42}], "moving_O's_metals": "Zn at 1.98 Å (4 O), In at 2.08 Å (5 O), In at 2.18 Å (5 O), Zn at 2.44 Å (5 O)", "atoms_within_3.5_Å_of_the_moving_O_xyz": "O 0.00 0.00 0.00; Zn -0.25 0.12 -1.96; In 2.00 -0.37 0.43; In -0.87 0.02 2.00; Zn -0.22 2.43 -0.01; H -1.83 -1.92 0.07; O 0.64 1.87 -1.88; Zn -0.59 -2.60 -0.74; O 0.94 -0.82 2.48; O -1.19 2.06 1.64; O 0.18 -1.81 -2.52; Zn -3.11 -0.33 -0.60; O -2.14 -0.41 -2.37; O -2.89 -0.26 1.47; O 3.12 0.19 -1.25", "imaginary_wavenumber_cm⁻¹": 124}, "end": {"hydrogen_is": "H on metal", "hydrogen": [{"nearest_O_Å": 2.399, "its_metals": "Zn at 1.65 Å (3 O), Zn at 1.69 Å (3 O)", "Bader_charge_e": -0.43}]}, "end_over_the_start_eV": {"r²SCAN": -0.2, "HSE06": -0.09, "DD-PBE0": -0.09, "HISS": -0.06, "HSE06, relaxed": -0.08}, "barrier_eV": {"r²SCAN": 0.31, "HSE06": 0.36, "DD-PBE0": 0.36, "HISS": 0.31, "HSE06, relaxed": 0.38}, "barrier's_range_across_methods": {"eV": 0.07, "percent_of_their_mean": 20}, "zero-point_change_eV": 0.01, "rates": {"100 °C": {"prefactor_THz": 1.2, "log10_of_the_rate_per_second": {"r²SCAN": 7.9, "HSE06": 7.2, "DD-PBE0": 7.2, "HISS": 7.9, "HSE06, relaxed": 6.9}, "range_in_decades": 0.9, "H's_rate_over_D's": 1.1}, "250 °C": {"prefactor_THz": 1.1, "log10_of_the_rate_per_second": {"r²SCAN": 9.1, "HSE06": 8.6, "DD-PBE0": 8.6, "HISS": 9.1, "HSE06, relaxed": 8.4}, "range_in_decades": 0.7, "H's_rate_over_D's": 1.1}, "400 °C": {"prefactor_THz": 1.1, "log10_of_the_rate_per_second": {"r²SCAN": 9.7, "HSE06": 9.4, "DD-PBE0": 9.3, "HISS": 9.7, "HSE06, relaxed": 9.2}, "range_in_decades": 0.5, "H's_rate_over_D's": 1.1}}}, {"hop": "H moves among the metals", "saddles_on_the_way": 1, "H_moves_Å": [2.11], "film's_change": {"furthest_move": "O by 1.51 Å", "move_over_0.5_Å": "4 O, 3 Zn and 1 In", "bonds_broken": "7 Zn–O", "bonds_made": "1 In–O and 7 Zn–O"}, "saddle": {"its_unstable_mode_moves_most": "O", "hydrogen": [{"nearest_O_Å": 2.245, "its_metals": "Zn at 1.57 Å (3 O), Zn at 1.69 Å (4 O)", "Bader_charge_e": -0.39}], "moving_O's_metals": "Zn at 1.95 Å (4 O), In at 2.07 Å (5 O), In at 2.16 Å (5 O)", "atoms_within_3.5_Å_of_the_moving_O_xyz": "O 0.00 0.00 0.00; Zn -0.26 0.14 -1.92; In 1.99 -0.35 0.46; In -0.94 -0.09 1.94; Zn -0.27 2.49 0.00; O 0.65 1.88 -1.83; H 0.14 -2.64 0.83; Zn -0.43 -2.69 -0.63; O 0.89 -0.83 2.51; O -1.23 2.01 1.62; O 0.04 -1.87 -2.44; O -2.88 -0.37 1.22; O -2.16 -0.25 -2.36; Zn -3.22 -0.16 -0.71; O 3.15 0.21 -1.21", "imaginary_wavenumber_cm⁻¹": 140}, "end": {"hydrogen_is": "H on metal", "hydrogen": [{"nearest_O_Å": 2.267, "its_metals": "Zn at 1.65 Å (3 O), Zn at 1.82 Å (4 O), Zn at 2.05 Å (4 O)", "Bader_charge_e": -0.43}]}, "end_over_the_start_eV": {"r²SCAN": -0.07, "HSE06": -0.04, "DD-PBE0": -0.03, "HISS": -0.11, "HSE06, relaxed": -0.02}, "barrier_eV": {"r²SCAN": 0.41, "HSE06": 0.49, "DD-PBE0": 0.49, "HISS": 0.45, "HSE06, relaxed": 0.51}, "barrier's_range_across_methods": {"eV": 0.09, "percent_of_their_mean": 20}, "zero-point_change_eV": 0.01, "rates": {"100 °C": {"prefactor_THz": 5.3, "log10_of_the_rate_per_second": {"r²SCAN": 7.2, "HSE06": 6.1, "DD-PBE0": 6.1, "HISS": 6.6, "HSE06, relaxed": 5.9}, "range_in_decades": 1.3, "H's_rate_over_D's": 1.0}, "250 °C": {"prefactor_THz": 5.9, "log10_of_the_rate_per_second": {"r²SCAN": 8.8, "HSE06": 8.1, "DD-PBE0": 8.0, "HISS": 8.4, "HSE06, relaxed": 7.9}, "range_in_decades": 0.9, "H's_rate_over_D's": 1.0}, "400 °C": {"prefactor_THz": 6.2, "log10_of_the_rate_per_second": {"r²SCAN": 9.7, "HSE06": 9.1, "DD-PBE0": 9.1, "HISS": 9.4, "HSE06, relaxed": 9.0}, "range_in_decades": 0.7, "H's_rate_over_D's": 1.0}}}]}], "note_on_the_runs": "A run of rough relaxations has up to four, with the time of all and the steps of the longest.", "run_times": ["rough r²SCAN relaxations of a search, in our DFT code, 22 runs (157 atoms): 64 to 435 s each on 8 vCPUs (AMD EPYC).", "rough r²SCAN bands, with their saddles and descents, in our DFT code, 44 runs (157 atoms): 144 to 1,897 s each on 8 vCPUs (AMD EPYC).", "r²SCAN saddle search and single point, in our DFT code, 6 runs (157 atoms): 163 to 671 s each on 8 vCPUs (AMD EPYC, Intel Xeon).", "single points in HSE06, DD-PBE0, HISS, with the search for lower states, in our DFT code, 9 runs (157 atoms): 528 to 3,005 s each on 16 vCPUs (AMD EPYC, Intel Xeon).", "HSE06 saddle search and single point, in our DFT code, 4 runs (157 atoms): 602 to 1,556 s each on 16 vCPUs (AMD EPYC, Intel Xeon).", "r²SCAN relaxation and single point, in our DFT code, 5 runs (157 atoms): 216 to 569 s each on 8 vCPUs (Intel Xeon).", "HSE06 relaxation and single point, in our DFT code, 5 runs (157 atoms): 318 to 1,523 s each on 16 vCPUs (AMD EPYC, Intel Xeon).", "the whole cell's rough r²SCAN force constants, by finite differences, in our DFT code, 7 runs (157 atoms): 10,050 to 41,613 s each on 4 vCPUs (AMD EPYC, Intel Xeon).", "single points in HSE06, DD-PBE0, HISS, with the search for lower states, in our DFT code (157 atoms): 42 s on one H100.", "HSE06 saddle search and single point, in our DFT code (157 atoms): 27 s on one H100.", "the whole cell's rough r²SCAN force constants, by finite differences, in our DFT code, 4 runs (157 atoms): 163 to 205 s each on one H100.", "single points in r²SCAN, HSE06, DD-PBE0, HISS, with the search for lower states, in our DFT code, 6 runs (157 atoms): 42 to 70 s each on one H100."]}